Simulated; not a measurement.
{"formula": "Mg2CoIr5B2", "space_group": "P4/mbm", "property": "orbital make-up of the electronic states", "method": {"name": "r²SCAN, with Löwdin's projections of the states", "program": "our DFT code", "known_error": "In our tests on 61 crystals, our DFT code and VASP agreed within 0.05 eV on a centre and 1 point on a share nine times in ten, but another choice of orbitals often changes a share by 10 to 60% of itself, and typically moves a centre by 0.1 eV, or by 0.3 for an early metal's d and 0.7 for a metal's p."}, "notes": ["Our DFT code projects the states on free atoms' orbitals, made orthogonal by Löwdin's method, and our own script averages over energy, so counts and shares are approximate.", "A shell's centre is the mean energy of the middle 80% of its filled states, over all its element's atoms, and its marks are the means around their 10% and 90% points. Its count includes its share of the bonds, so a formally empty shell has one too.", "Energies are from the Fermi level, and states are counted down to −12 eV, or −17 for B 2p. A shell may have gaps between its marks, so its centre is a mean and needn't be a level. Weight in a distant band can pull a mark far out, and the centre too.", "Densities of states are of both spins, and are converged to about 5%, except beside narrow peaks and in dips. Those at the Fermi level are averaged over about 0.1 eV, so beside a steep edge they take in its tail.", "The rest of the states lies in shells that aren't named, such as most elements' outer s, or in no orbital, as between the atoms. Most metals' empty p shells aren't projected on, so their neighbours' counts and shares take in part of that weight.", "These states are calculated without spin–orbit coupling, which would split Ir 5d.", "The remaining notes are on the crystal's structure and ground state.", "r²SCAN can give a metal moments that are too large, or that the real one lacks, and can choose the wrong order."], "values": {"filled_shells": {"Co 3d": {"electrons_per_atom": 7.5, "centre_eV": -3.61, "lower_mark_eV": -5.5, "upper_mark_eV": -1.1}, "Ir 5d": {"electrons_per_atom": 8.1, "centre_eV": -3.25, "lower_mark_eV": -6.3, "upper_mark_eV": -0.9}, "B 2p": {"electrons_per_atom": 2.7, "centre_eV": -5.31, "lower_mark_eV": -7.8, "upper_mark_eV": -1.6}}, "states_at_the_fermi_level_per_eV_per_atom": 0.35, "mean_states_per_eV_per_atom_in_ranges_from_the_fermi_level": {"−1.5 to 0 eV": 0.71, "−0.3 to 0 eV": 0.43, "0 to 0.3 eV": 0.32, "0 to 1.5 eV": 0.41}, "shares_at_the_fermi_level_percent": {"Ir 5d": 55, "Co 3d": 18, "B 2p": 10, "the rest": 17}, "states_at_the_fermi_level_per_eV_per_atom_of_its_element": {"Co 3d": 0.61, "Ir 5d": 0.38, "B 2p": 0.18}}, "structure": {"cell": {"a": 9.376, "c": 2.908}, "sites": [["Mg", "4g", 0.1764, 0.6764, 0], ["Co", "2a", 0, 0, 0], ["Ir", "2c", 0, 0.5, 0.5], ["Ir", "8j", 0.0713, 0.2144, 0.5], ["B", "4g", 0.3735, 0.8735, 0]], "relaxed_in": "r²SCAN", "starting_structure": "a calculated one from the Materials Project"}, "ground_state": {"method": "r²SCAN", "program": "our DFT code", "energy_above_hull_meV_per_atom": 0, "magnetic_order": "antiferromagnetic"}, "notes_on_the_results": {"notes": ["Within 1.5 eV of the Fermi level the density of states, per eV and atom and averaged over about 0.1 eV, is highest (0.91) at −1.25 eV. Within 1.5 eV of the Fermi level it is lowest (0.27) at +0.50 eV."]}, "run_times": {"this_property": ["Our DFT code, r²SCAN single point with density of states (40 atoms, 96 k-points, 588-point k-mesh for the density of states, spin-polarised): 4.2 min on 16 vCPUs (AMD EPYC)."]}}